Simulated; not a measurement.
{"formula": "WN2", "space_group": "Fd-3m", "property": "point defect", "of": {"defect": "Yb on W's site"}, "method": {"name": "r²SCAN supercell at one k-point, searched from several starting structures in PBEsol, corrected for its size, and set against HSE06's band edges", "program": "VASP 6.6.1, with our DFT code for the band edges and the permittivity, and pydefect 0.10.1 for the correction", "known_error": "Levels of a 4f shell weren't checked against measurement, but in r²SCAN Eu's lay 1.1 and 2.9 eV nearer the valence band, in two crystals, than an empirical model of spectra puts them; formation energies were 0.5 eV off for Schottky and Frenkel pairs, nearly all in halides, and a like calculation of neutral oxygen vacancies was 0.8 eV off."}, "notes": ["The band edges are HSE06's, by our DFT code, 1.4 eV apart. Aligned by the mean electrostatic potential, HSE06's valence-band top lies 0.37 eV below r²SCAN's, and its conduction-band bottom 0.14 eV above r²SCAN's, whose gap is 0.87 eV with the supercell's settings. These values leave out spin–orbit coupling, which narrows the ground state's gap by 0.05 eV. Unless it is said below, a deep level stays put while those edges move, so its depth changes by that edge's shift.", "Only the nearest neighbours are listed, so longer bonds may be left out."], "caution": "Some of these results are doubtful; see the notes after them.", "values": {"stable_charges": null, "transition_levels": null}, "structure": {"origin_choice": 2, "cell": {"a": 8.504}, "sites": [["W", "8a", 0.125, 0.125, 0.125], ["N", "16c", 0, 0, 0]], "relaxed_in": "r²SCAN", "starting_structure": "a calculated one from the Materials Project"}, "ground_state": {"method": "r²SCAN", "program": "our DFT code", "energy_above_hull_meV_per_atom": 166, "magnetic_order": "none"}, "notes_on_the_results": {"notes": ["Charges from +2 to −4 were calculated, in a supercell of 48 atoms whose images lie 12.0 Å apart. There, at one mean-value k-point, away from Γ, VASP relaxed 26 defect structures with PBEsol, and then, with r²SCAN, the best at each charge that the defect held. A relaxation stops, often at its first step in the second functional, once it is predicted to gain under 4 meV more in the first or 8 meV in the second, and that gain is counted. One that runs out of steps may have up to 50 meV left. The size correction (after Kumagai and Oba) uses a static permittivity of 24.", "The defect's levels aren't settled, since at a charge of +2, +1, 0, −2 and −3 a run didn't finish or didn't settle.", "The study goes on without counting those runs of the defect, so none of the numbers below is settled. That leaves no calculated state at a charge of −3, though one there may be stable. It may lie far lower, so any formation energy below may be far too high, and any charge beyond those that were calculated is a guess. As the Fermi level rises through the gap, the defect's charge goes from +2 to +1, then 0, then −1. (+2/+1) lies 0.22 eV above the valence-band top and 1.16 eV below the conduction-band bottom. (+1/0) lies 1.08 eV above the valence-band top and 0.30 eV below the conduction-band bottom. (0/−1) lies 1.31 eV above the valence-band top and 0.07 eV below the conduction-band bottom.", "At a charge of −1, with one unpaired electron and 56% of the atoms' spin on one Yb, it has 4 N at 2.11 to 2.30 Å, where W had 4 N at 1.84 Å, and lies 1.0 Å off the site, and 3 N atoms have moved 0.9 to 1.1 Å off their sites, and two N have formed a bond of 1.33 Å. At a charge of 0, it has 4 N at 2.14 to 2.38 Å, where W had 4 N at 1.84 Å, and lies 1.1 Å off the site, and 3 N atoms have moved 0.9 to 1.0 Å off their sites, and two N have formed a bond of 1.25 Å. At a charge of +1, with one unpaired electron and 62% of the atoms' spin on one Yb, it has 4 N at 2.12 to 2.48 Å, where W had 4 N at 1.84 Å, and lies 1.4 Å off the site, and 3 N atoms have moved 1.0 to 1.1 Å off their sites, and two N have formed a bond of 1.20 Å. At a charge of +2, it has 4 N at 2.10 to 2.53 Å, where W had 4 N at 1.84 Å, and lies 1.5 Å off the site, and 2 N atoms have moved 0.9 to 1.1 Å off their sites, and two N have formed a bond of 1.19 Å.", "Formation energy, not settled: 4.76 eV with the Fermi level in mid-gap (3.85 eV at the valence-band top and 5.08 eV at the conduction-band bottom), with chemical potentials, counted from the elements at 0 K, of −3.70 eV for Yb and −1.40 eV for W, in equilibrium with solid W₂N₃ from the Materials Project and solid YbWN₃ (structure by analogy). By these energies the crystal can't form from N₂ at 1000 K and 1 bar (−1.03 eV for N), so, of the growths that its competing phases allow, the one that needs the least of that gas is taken, whether or not it is the best. These energies put the crystal 163 meV per atom above its competing phases of other formulas, so it is taken as level with them, which narrows the chemical potentials' range or fixes them.", "At a charge of 0 the defect can capture a hole from the valence-band top, which frees 1.08 eV. Its luminescence isn't settled, since its levels aren't, so these numbers are only for information. The atoms then move, by 4.7 amu^½ Å in mass-weighted distance, and give 0.28 eV to phonons, so the emission peaks at 0.80 eV. Of that relaxation, 0.12 eV is the correction for the cell's size, mostly for the ions' polarisation beyond it. The motion and its forces are only those within the cell. By the forces that set off that motion, the phonons' mean energy is 92 meV, and so the Huang–Rhys factor is 3.0. That makes the band 0.37 eV wide at half its height in the cold, and 0.39 eV at 300 K. The two states' parabolas cross 0.58 eV up, which is the classical barrier to capture without light. Any error in HSE06's gap passes into these energies.", "At a charge of +2, +1, 0, −1, −2, −3 and −4 at least one starting structure didn't settle, or rearranged the whole cell, and is left out. Where Yb has a partly filled d or f shell, its levels are less sure, since r²SCAN misplaces such a shell. Spin–orbit coupling is left out, though it is strong in the f shell of Yb. That near the valence-band top, and at so high a charge, (+2/+1) may not lie in the gap at all, given the error of the correction for the cell's size.", "The remaining notes are on the crystal's structure and ground state.", "The crystal's relaxation moved far from the starting structure.", "The crystal's relaxation began in space group I-42d with 6 atoms in the primitive cell, and ended within 0.03 Å of the higher symmetry of space group Fd-3m.", "Another structure of this formula, one from the Materials Project in space group P6_3/mmc, lies 59 meV per atom below the crystal.", "At its size, the gap in r²SCAN is typically 20 to 40% too narrow, by our tests, and can be under half the real one."]}, "run_times": {"this_property": ["Our DFT code, r²SCAN single point (6 atoms, 6×6×6 k-mesh): 8 s on 4 vCPUs (AMD EPYC).", "Our DFT code, HSE06 single point with band energies (6 atoms, 5×5×5 k-mesh, bands at 1 k-point): 33 s on 16 vCPUs (AMD EPYC).", "Our DFT code, HSE06 single point (6 atoms, 5×5×5 k-mesh): 28 s on 16 vCPUs (AMD EPYC).", "Our DFT code, r²SCAN single point with band energies (6 atoms, 5×5×5 k-mesh, bands at 4 k-points): 5 s on 4 vCPUs (AMD EPYC).", "Our DFT code, r²SCAN DFPT Γ-point phonons, permittivity and Born charges with their ground state (6 atoms, 5×5×5 k-mesh, 8×8×8 k-mesh for the density and further k-points of its own for the field's response): 36 s on 16 vCPUs (AMD EPYC).", "pydefect, finite-size charge corrections, 21 runs: 2 to 3 s each on 4 vCPUs, summing to 48 s.", "Its runs, timed or not, include those on the perfect crystal, and any on an element, but not those behind its hull of competing phases."]}}